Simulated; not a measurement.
{"series": "The Σ3 (44-5)/(-2-27)[1-10] asymmetric tilt boundary in fcc crystals", "what_changes": "the crystal", "about": "These values are gathered from the members' own records, and the series may have further members that aren't given here. A pair of members is compared in the methods that have both. The methods disagree on it if two put it in opposite orders, each by more than any stated margin, and it's otherwise too close to tell if one is within that margin. Signs are counted likewise. A percentage is null where the mean size is within the margin. Agreement between methods doesn't show that they're right.", "quantities": [{"quantity": "the boundary's energy, in J/m²", "methods_and_checks": ["DFT at 0 K in the DFT code, on the lowest form that a search with potentials found, but for any that was set aside. r²SCAN relaxed it, and PBEsol and RPBE are single points, scaled to their own bulk volumes. The parted faces keep the boundary's repeat, with no larger reconstruction, and may keep part of the boundary. This sort missed its lab check, of clean boundaries in metals. The median of three of our higher-energy boundaries stood for a polycrystal. The energies were measured hot, and ours are at 0 K. Works of separation are unchecked."], "members": [{"member": "Al", "r²SCAN": 0.516, "PBEsol": 0.421, "RPBE": 0.375}, {"member": "Cu", "r²SCAN": 0.683, "PBEsol": 0.704, "RPBE": 0.553}, {"member": "Ir", "r²SCAN": 1.431, "PBEsol": 1.568, "RPBE": 1.318}, {"member": "Rh", "r²SCAN": 1.262, "PBEsol": 1.384, "RPBE": 1.13}], "agreement": {"margin": 0.02, "all methods": {"on_each_member's_sign": {"agree": 4, "disagree": 0}, "on_each_pair's_order": {"agree": 6, "disagree": 0}}, "PBEsol against r²SCAN": {"on_each_member's_sign": {"agree": 4, "disagree": 0}, "on_each_pair's_order": {"agree": 6, "disagree": 0}, "mean_difference": 0.0462, "mean_absolute_difference_as_percent_of_the_mean_size": 9.6, "mean_absolute_difference_in_changes_between_members_as_percent_of_their_mean_size": 24.0}, "RPBE against r²SCAN": {"on_each_member's_sign": {"agree": 4, "disagree": 0}, "on_each_pair's_order": {"agree": 6, "disagree": 0}, "mean_difference": -0.129, "mean_absolute_difference_as_percent_of_the_mean_size": 13.3, "mean_absolute_difference_in_changes_between_members_as_percent_of_their_mean_size": 2.6}}}, {"quantity": "the work of separation, in J/m²", "methods_and_checks": ["DFT at 0 K in the DFT code, on the lowest form that a search with potentials found, but for any that was set aside. r²SCAN relaxed it, and PBEsol and RPBE are single points, scaled to their own bulk volumes. The parted faces keep the boundary's repeat, with no larger reconstruction, and may keep part of the boundary. This sort missed its lab check, of clean boundaries in metals. The median of three of our higher-energy boundaries stood for a polycrystal. The energies were measured hot, and ours are at 0 K. Works of separation are unchecked."], "members": [{"member": "Al", "r²SCAN": 1.59, "PBEsol": 1.76, "RPBE": 1.32}, {"member": "Cu", "r²SCAN": 2.85, "PBEsol": 3.0, "RPBE": 2.0}, {"member": "Ir", "r²SCAN": 4.58, "PBEsol": 4.87, "RPBE": 3.71}, {"member": "Rh", "r²SCAN": 3.9, "PBEsol": 4.21, "RPBE": 3.06}], "agreement": {"margin": 0.04, "all methods": {"on_each_member's_sign": {"agree": 4, "disagree": 0}, "on_each_pair's_order": {"agree": 6, "disagree": 0}}, "PBEsol against r²SCAN": {"on_each_member's_sign": {"agree": 4, "disagree": 0}, "on_each_pair's_order": {"agree": 6, "disagree": 0}, "mean_difference": 0.23, "mean_absolute_difference_as_percent_of_the_mean_size": 7.1, "mean_absolute_difference_in_changes_between_members_as_percent_of_their_mean_size": 6.0}, "RPBE against r²SCAN": {"on_each_member's_sign": {"agree": 4, "disagree": 0}, "on_each_pair's_order": {"agree": 6, "disagree": 0}, "mean_difference": -0.708, "mean_absolute_difference_as_percent_of_the_mean_size": 21.9, "mean_absolute_difference_in_changes_between_members_as_percent_of_their_mean_size": 18.1}}}, {"quantity": "the excess volume, in Å³/Å²", "methods_and_checks": ["DFT at 0 K in the DFT code, on the lowest form that a search with potentials found, but for any that was set aside. r²SCAN relaxed it, and PBEsol and RPBE are single points, scaled to their own bulk volumes. The parted faces keep the boundary's repeat, with no larger reconstruction, and may keep part of the boundary. This sort missed its lab check, of clean boundaries in metals. The median of three of our higher-energy boundaries stood for a polycrystal. The energies were measured hot, and ours are at 0 K. Works of separation are unchecked."], "members": [{"member": "Al", "r²SCAN": 0.31}, {"member": "Cu", "r²SCAN": 0.22}, {"member": "Ir", "r²SCAN": 0.23}, {"member": "Rh", "r²SCAN": 0.32}]}]}